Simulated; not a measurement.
{"formula": "TeS2", "space_group": "R-3m", "property": "one free layer's structure and bands, and the energy to peel it off the crystal", "method": {"name": "r²SCAN+rVV10, with HSE06 for the gap that is marked so", "program": "dft", "known_error": "In our tests its exfoliation energies lay within the wide scatter of measurements for three crystals and 35% under the one measurement for a fourth, the gaps of 11 monolayers were on average a fifth narrower than tunnelling spectra give on a substrate (which itself narrows them), and the ionisation energies of three dichalcogenides were within 0.15 eV of the usual values on a substrate, so that with the narrow gaps their affinities came out 0.4 to 0.6 eV too large, while wide-gap BN's ionisation energy was 1.5 eV too small. Those tests were all without HSE06."}, "notes": ["The layer's other figures leave out spin–orbit coupling.", "The shortest contact between the crystal's layers is S–S.", "The layer was relaxed with about 14 Å of vacuum between its images, keeping its symmetry, and wasn't tested for distortions or unstable vibrations. Its cell is converged to about 0.3% by its stress, with any steps made between relaxations in fixed cells.", "The space group and the ground state are the bulk crystal's, as are the sizes of the errors in the later notes, though their warnings about the method hold for the layer too."], "caution": "Some of these results are doubtful; see the notes after them.", "values": {"exfoliation_energy_meV_per_Å2": 17.2, "exfoliation_energy_meV_per_atom": 72, "exfoliation_energy_from_a_better_stacking_meV_per_Å2": 18.2, "layer_band_gap_eV": 0.75, "layer_gap_is_direct": false, "layer_least_direct_gap_eV": 1.47, "layer_valence_top_at": "a point 0.3 of the way from Γ to K", "layer_conduction_bottom_at": "Γ", "layer_band_gap_hse06_eV": 1.06, "layer_band_gap_with_spin_orbit_eV": 0.67, "layer_ionisation_energy_eV": 6.21, "layer_electron_affinity_eV": 5.45, "layer_magnetic_order": "none", "layer_thickness_between_outermost_nuclei_Å": 3.09, "layer_strain_when_freed_percent": -0.2, "layer_spacing_in_the_crystal_Å": 6.0, "shortest_contact_between_layers_Å": 3.64}, "structure": {"free_layer": {"layer_group_in_its_standard_setting": "p-3m1", "cell": {"a": 3.788, "b": 3.788, "gamma": 120.0}, "columns": ["element", "x", "y", "height_Å"], "atoms": [["Te", 0.0, 0.0, 0.0], ["S", 0.3333, 0.6667, -1.546], ["S", 0.6667, 0.3333, 1.546]], "relaxed_in": "r²SCAN+rVV10"}, "bulk_crystal": {"cell": {"a": 3.794, "c": 18.003}, "sites": [["Te", "3a", 0, 0, 0], ["S", "6c", 0, 0, 0.2475]], "relaxed_in": "r²SCAN+rVV10", "starting_structure": "a calculated one from the Open Quantum Materials Database"}}, "ground_state": {"method": "r²SCAN+rVV10", "program": "dft", "energy_above_hull_meV_per_atom": 89, "magnetic_order": "none"}, "notes_on_the_results": {"notes": ["By an estimate from runs of rigid layers, the crystal would gain 1.0 meV/Å² by sliding its layers to another stacking.", "Where the edges lie is less sure than the gap, since other valleys may come close.", "In HSE06, by the DFT code, at the same positions and without spin–orbit coupling, the layer's gap is 1.06 eV, indirect by 0.77 eV. The crystal's gap in HSE06 is 0.78 eV.", "In the DFT code's r²SCAN+rVV10, the layer's gap is 0.67 eV with spin–orbit coupling and 0.75 eV without.", "The remaining notes are on the crystal's structure and ground state.", "Another structure of this formula, one built by analogy with a form of TeSe₂, in space group C2, whose strongest bonds, judged by their lengths, form chains, lies 37 meV per atom below the crystal.", "In r²SCAN+rVV10, a gap as narrow as this crystal's is often half the real one, or less."]}, "run_times": {"this_property": ["r²SCAN+rVV10 single point, 8 runs (3 atoms): from 4 s to 8 s (both of those: 384 k-points) on 4 vCPUs (AMD EPYC), summing to 46 s.", "r²SCAN+rVV10 relaxation in a fixed cell, 3 runs (3 atoms, 64 k-points, cell with vacuum, 4 steps): 6 to 8 s each on 4 vCPUs (AMD EPYC), summing to 21 s.", "r²SCAN+rVV10 single point with band energies, 6 runs (3 atoms, 64 k-points, cell with vacuum): from 10 s (bands at 74 k-points) to 13 s (bands at 96 k-points) on 4 vCPUs (AMD EPYC), summing to 67 s.", "HSE06 single point with band energies, 2 runs (3 atoms): 9 s (196 k-points, bands at 3 k-points) and 22 s (98 k-points, bands at 5 k-points, cell with vacuum) on 16 vCPUs (Intel Xeon).", "r²SCAN+rVV10+SOC single point with band energies (3 atoms, 98 k-points, bands at 13 k-points, cell with vacuum): 11 s on 4 vCPUs (AMD EPYC).", "Together these used 18 vCPU-minutes."]}}